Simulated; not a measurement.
{"formula": "Hf6AuAs2", "space_group": "P-62m", "property": "plasma frequency and Fermi velocity", "method": {"name": "r²SCAN", "program": "The DFT code and BoltzTraP2 26.3.1", "known_error": "In our tests on 28 metals, its plasma frequencies missed the measured ones by 13% in the median and were mostly too high, most of all in the magnets Fe and FeSn, at 1.7 and 2.6 times the measured."}, "notes": ["BoltzTraP2 interpolated the bands from 120 irreducible k-points. The sums over the Fermi surface are at 300 K, without spin–orbit coupling. The plasma frequency is Drude's, unscreened. All electrons are taken to have one mean free path λ, which isn't calculated. Correlations that make electrons heavier are left out."], "structure": {"cell": {"a": 7.456, "c": 3.682}, "sites": [["Hf", "3f", 0.4108, 0, 0], ["Hf", "3g", 0.7374, 0, 0.5], ["Au", "1a", 0, 0, 0], ["As", "2d", "1/3", "2/3", 0.5]], "relaxed_in": "r²SCAN", "starting_structure": "a calculated one from the Alexandria database"}, "values": {"plasma_frequency_eV": 3.3, "rms_fermi_velocity_1e5_m_per_s": 4.09, "resistivity_times_mean_free_path_1e-16_ohm_m2": 18.9, "lowest_plasma_frequency_eV": 1.93, "highest_plasma_frequency_eV": 5.02, "resistivity_times_mean_free_path_along_best_axis_1e-16_ohm_m2": 8.12, "resistivity_times_mean_free_path_along_worst_axis_1e-16_ohm_m2": 56.5}, "ground_state": {"method": "r²SCAN", "program": "dft", "energy_above_hull_meV_per_atom": 80, "magnetic_order": "none"}, "notes_on_the_results": {"notes": ["The plasma frequency is 1.93 eV in the ab plane and 5.02 along c, with a root mean square of 3.30. On their own k-mesh, these sums have 0.49 states per eV and atom at the Fermi level.", "The resistivity times λ is 56.5 × 10⁻¹⁶ Ω m² in the ab plane and 8.12 along c, with a harmonic mean of 18.9."]}, "run_times": {"this_property": ["r²SCAN single point with band energies, 2 runs (9 atoms, 297 k-points): 25 s (bands at 56 k-points) and 36 s (bands at 120 k-points) on 4 vCPUs (Intel Xeon).", "r²SCAN single point with band energies (9 atoms, 297 k-points, bands at 320 k-points): 29 s on 16 vCPUs (AMD EPYC).", "BoltzTraP2, band interpolation and Boltzmann transport, 2 runs (9 atoms, 5 bands): 4 s (56 irreducible k-points) and 4 s (120 irreducible k-points) on 4 vCPUs (AMD EPYC).", "Together these used 12 vCPU-minutes."]}}